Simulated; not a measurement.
{"formula": "BaNi2SbAs", "space_group": "I4mm", "property": "optical response and colour of a metal", "method": {"name": "r²SCAN", "program": "dft", "known_error": "In our tests on 21 metals, its reflectance near 633 nm missed the measured one by 4 percentage points in the median, but by 19 to 28 in copper, TiN and AuAl₂, and in an earlier test by 38 in VN."}, "notes": ["The spectrum is that of independent particles, without local fields or spin–orbit coupling. The free electrons' damping isn't calculated, but taken as 0.1 eV. The transitions between bands are smeared by 0.1 eV, and their lifetimes, which would smooth peaks and dips, are left out.", "A reflectance is a flat surface's at normal incidence, and the colour is that of its mirror reflection in daylight. They and ε are means over polarisations. The film is free-standing and has that mean ε, and the sunlight is AM1.5G. The sphere is far smaller than the wavelength, and a value for a range is a mean over photon energy. The dip is the lowest clear local minimum from 390 to 750 nm, and its place is only rough.", "The lowest plasmon is taken as the first energy at which ε₁ rises through zero with an ε₂ under 2, or under 5 if that zero is sharp. The strongest peak of energy loss can lie far higher. Over 8 eV ε₁ often grazes zero, so the plasmon can be many eV wide, and another zero could have counted. Its energy hasn't been tested against measurement."], "values": {"unscreened_plasma_energy_of_free_electrons_eV": 4.26, "least_unscreened_plasma_energy_over_polarisations_eV": 2.54, "polarisation_of_plasmon_and_onset": "across c", "lowest_plasmon_eV": 12.5, "interband_onset_eV": null, "reflectance_percent": {"450 nm": 29, "550 nm": 35, "633 nm": 41, "650 nm": 42}, "permittivity_at_633_nm": {"ε1": -0.03, "ε2": 8.8}, "dip_in_reflectance": {"wavelength_nm": 420, "reflectance_percent": 28}, "interband_ε2": {"0.5 eV": 33, "0.75 eV": 25, "1 eV": 17, "1.25 eV": 13, "1.5 eV": 7.8, "2 eV": 8.4, "3 eV": 5.2, "5 eV": 6.4}, "plasmonic_quality_−ε1/ε2_at_633_nm": 0.0, "colour_CIELAB": {"L*": 66, "a*": 2, "b*": 9, "C*": 9}, "sunlight_absorbed_by_an_opaque_piece_percent": 49, "daylight_through_a_10_nm_film_percent": 48, "width_of_hyperbolic_range_eV": 0.0, "absorption_of_a_small_sphere_in_water_um2_per_um3": {"400 to 700 nm": 23, "700 to 1350 nm": 12}, "mean_interband_ε2_from_800_to_2500_nm": 18}, "structure": {"cell": {"a": 4.244, "c": 12.165}, "sites": [["Ba", "2a", 0, 0, 0], ["Ni", "4b", 0, 0.5, 0.2313], ["Sb", "2a", 0, 0, 0.3401], ["As", "2a", 0, 0, 0.6495]], "relaxed_in": "r²SCAN", "starting_structure": "a calculated one from the Open Quantum Materials Database"}, "ground_state": {"method": "r²SCAN", "program": "dft", "energy_above_hull_meV_per_atom": 61, "magnetic_order": "none"}, "notes_on_the_results": {"notes": ["The free electrons' plasma energy is 4.26 eV (4.9 across c and 2.5 along c). The plasmon is given for light polarised across c, where the crystal conducts best. That polarisation's ε₁ first rises through zero at 1.62 eV, but with an ε₂ of 8.4 that is too damped to count as a plasmon. The lowest zero that is sharp, or has little loss, is the plasmon at 12.50 eV.", "Up to 8 eV, the mean ε₂ of the transitions between bands has local peaks of 8.4 at 3.8 eV and 7.4 at 7.0 eV. For light polarised across c, the ε₂ of the transitions between bands is already over 1 at 0.3 eV, the lowest energy that is looked at, so no onset is given. A clear window, in which it stays under 1 just above the plasmon, is looked for only where the plasmon lies under 5 eV.", "At 633 nm, by axis, ε is 0.50 + 11i across c and −1.1 + 3.7i along c. Depending on the polarisation, it reflects 44% across c and 35% along c, a contrast of 9 points.", "Between 0.5 and 5 eV, a small sphere of it in water absorbs with its most prominent peak at 1.79 eV, where its cross-section for each volume is 27 μm² per μm³ and ε is −3.3 + 3.7i for the polarisation that absorbs most. By 5 eV that cross-section has risen further, to 60. The sphere's plasmon needs ε₁ near −3.5 and a small ε₂.", "From 4.71 eV to 5.36 eV, ε₁ is negative for one polarisation and positive for another, and that is the widest of several such stretches. But to count as hyperbolic it has to be larger in size than ε₂ in both, and no such range is 0.05 eV wide. Within that stretch it comes nearest at 4.89 eV, where ε is 0.58 + 5.8i across c and −0.83 + 8.2i along c."]}, "run_times": {"this_property": ["r²SCAN single point with independent-particle optics (5 atoms, 576 k-points, 87 bands, k·p interpolation between the k-points): 68 s on 4 vCPUs (AMD EPYC)."]}}